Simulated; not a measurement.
{"material": "amorphous Sc₂O₃", "defect": "interstitial Li", "method": "These results are calculated by density functional theory, in the hybrid HSE06 unless a key names another functional. The film is modelled by 6 periodic cells, with no surface, which were chosen from 11 for a low energy and a wide gap. First the learned potential PET-MAD-S 1.6 quenched them from the melt at about 300 K/ps, with springs to keep hot anions from pairing. r²SCAN then aged each by keeping whichever of over 100 local disturbances lowered it, and r²SCAN+rVV10 relaxed it to zero stress. Plain r²SCAN then relaxed its atoms once more. Each site is a random hollow of a cell. The film only relaxes about the defect, and isn't melted or annealed with it, so an impurity that was there during growth may be bonded otherwise. The search can move the defect by a bond or more, and to another place at each charge. Our plane-wave PAW DFT code relaxed each charge at fixed volume and spin, first in r²SCAN (500 eV) from distorted starts and from the neighbouring charges' structures, and then in HSE06 (450 eV) from the best of those, at Γ. Spin–orbit coupling and zero-point motion are left out. Charged cells have Kumagai and Oba's correction, and vertical levels that of Gake et al., both in our own code, with the film's dielectric constants from perturbation theory in r²SCAN, at Γ in one to three of its cells.", "known_error": "In our tests, mostly on vacancies, H and main-group guests in oxides and nitrides, a site's thermodynamic level in HSE06 moved by 0.05 eV in VASP at the same structures (root mean square), by 0.2 in a cell four times as large, and by 0.2 with 60% more starts, which moved a mean of six sites by 0.1. Most hardly moved, and a few by 1 eV or more. Those starts moved HSE06's vertical levels by 0.4 eV, and formation energies in both HSE06 and r²SCAN by 0.2, apart from two sites in Si₃N₄. Where we compared them, HSE06's gaps of such cells lay from about 1.5 eV under measured ones (SiO₂ and AlN) to about 1 over (Nb₂O₅), so whether a level near an edge is in a real film's gap isn't settled.", "check_against_measurements": "In HSE06, eleven vertical levels in amorphous oxides were 0.9 eV from measured absorption, photoemission and detrapping energies (root mean square), which misses our bar of 0.6, though an absorption also has the attraction that these leave out. The error in a change was 1.2 eV, against 2.1 for predicting none. HSE06's thermodynamic levels in two silicate glasses failed against redox potentials in melts: under 80% of pairs were in order, and changes were worse than predicting none. A melt compensates each charge and these cells don't, and the errors follow the defect's charge, by about 1 eV for each unit.", "definitions": "A level is the Fermi level at which two relaxed charges are equal in energy, whatever barrier lies between them. A vertical level keeps the atoms of its first charge, and has no attraction between electron and hole. Each method's edges are its own highest filled and lowest empty levels of the same cell with nothing added. They can be tail states, and they and the film's own traps can lie on the miscoordinated atoms that a fast quench leaves. U is the level at which a charge gains an electron less that at which it loses one. It is given only at sites where every carrier is on or beside the defect, and the spin on the Li changes in both steps with no bond between anions made or broken, so its mean needn't be the difference of the mean levels. A carrier counts as spread if under about half of it lies in a sphere of 15 atoms' volume. So small a cell can't hold a shallow, hydrogen-like state. A state with no unpaired electron is spin-restricted. Each method has its own state of each charge, which is the lowest that it found, except that one with a spread carrier has to be 0.7 eV lower to count, and one with a carrier trapped elsewhere 0.5 eV. Charges that weren't tried can be lower, as the film itself can trap further carriers. A bond is any contact within 0.45 Å of the covalent radii's sum that no third atom bridges at over 80°. Formation energies have the Fermi level at the method's own valence edge, and exchange atoms with bcc Li. They leave out what the glass itself gained, where undoing the defect shows a gain. If the Li held all the change, its formal valence would be the charge.", "charges_tried": ["+1", "0"], "sites": 6, "levels": [{"charges": "+1/0", "above_valence_edge_in_hse06_ev": {"mean": 4.95, "standard_deviation": 0.07, "sites": 6}, "below_conduction_edge_in_hse06_ev": {"mean": 0.54, "standard_deviation": 0.17, "sites": 6}, "above_valence_edge_by_site_in_hse06_ev": [4.87, 4.94, 4.94, 5.08, 4.96, 4.88], "above_valence_edge_where_all_carriers_are_on_or_beside_the_defect_in_hse06_ev": {"mean": 4.93, "standard_deviation": 0.04, "sites": 3}, "above_valence_edge_in_r2scan_ev": {"mean": 4.04, "standard_deviation": 0.08, "sites": 6}, "notes_on_hse06": ["At 3 of the 6 sites a carrier lies mainly on the film's atoms beyond the defect's first neighbours at charge 0, in a trap that the film has anyway or that the defect made."]}], "vertical_levels": [{"from_charge": "0", "to_charge": "+1", "above_valence_edge_in_hse06_ev": {"mean": 3.59, "standard_deviation": 0.0, "sites": 2}, "below_conduction_edge_in_hse06_ev": {"mean": 1.83, "standard_deviation": 0.13, "sites": 2}, "above_valence_edge_by_site_in_hse06_ev": [null, null, null, null, 3.59, 3.59], "notes_on_hse06": ["At 4 of the 6 sites there is no value, as a carrier lay away from the defect, the orbital nearest the gap wasn't the defect's, the changed state wasn't found on it, or a calculation failed. The mean leaves such sites out."]}], "states_in_hse06": [{"charge": "+1", "sites_where_it_is_the_lowest_of_the_charges_tried_somewhere_in_the_gap": 6, "sites_by_unpaired_electrons": {"0": 6}, "bonds_of_the_added_Li": {"O": {"mean_number": 3.8, "mean_length_angstrom": 1.93}}, "formation_energy_in_r2scan_ev": {"mean": -3.45, "standard_deviation": 0.44, "sites": 6}}, {"charge": "0", "sites_by_where_its_carriers_lie": {"some trapped elsewhere in the film": 3, "on or beside the defect": 3}, "sites_where_it_is_the_lowest_of_the_charges_tried_somewhere_in_the_gap": 6, "sites_by_unpaired_electrons": {"1": 6}, "sites_by_element_with_most_spin": {"Sc": 6}, "the_guests_spin_and_bonds_are_of": "the 3 of these sites with no carrier elsewhere", "spin_on_the_added_Li_where_the_state_has_unpaired_electrons": {"mean": 0.2, "standard_deviation": 0.02, "sites": 3}, "bonds_of_the_added_Li": {"O": {"mean_number": 3.7, "mean_length_angstrom": 2.0}, "Sc": {"mean_number": 0.3, "mean_length_angstrom": 2.92}}, "formation_energy_in_r2scan_ev": {"mean": 0.59, "standard_deviation": 0.41, "sites": 6}}], "film": {"cells": 6, "atoms_in_a_cell": {"O": 63, "Sc": 42}, "atoms_of_all_its_cells_by_number_of_bonds_in_r2scan": {"O": {"3": 54, "4": 289, "5": 35}, "Sc": {"5": 50, "6": 171, "7": 31}}, "density_in_r2scan_rvv10_g_per_cm3": 3.82, "static_dielectric_constant_in_r2scan": 20.23, "electronic_dielectric_constant_in_r2scan": 4.37, "gap_in_hse06_ev": 5.48, "gap_in_r2scan_ev": 4.2, "cells_found_to_trap_one_hole_stably_with_nothing_added_in_hse06": "6 of 6", "level_of_that_hole_above_valence_edge_in_hse06_ev": {"mean": 0.9, "standard_deviation": 0.07, "sites": 6}, "cells_found_to_trap_one_electron_stably_with_nothing_added_in_hse06": "6 of 6", "level_of_that_electron_above_valence_edge_in_hse06_ev": {"mean": 4.99, "standard_deviation": 0.14, "sites": 6}}, "run_times": ["a batch of r²SCAN relaxations in our DFT code, 54 runs (105 to 106 atoms): 11 to 513 s each on 16 vCPUs (AMD EPYC).", "a batch of HSE06 relaxations in our DFT code, 24 runs (105 to 106 atoms): 28 to 479 s each on 16 vCPUs (AMD EPYC).", "a batch of HSE06 single points in our DFT code, 2 runs (106 atoms): 34 to 37 s each on 16 vCPUs (AMD EPYC)."]}